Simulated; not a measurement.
{"series": "Permittivity and gap: rutile TiO₂ with n times 1 Mg for Ti and 1 W for Ti, in the lowest arrangement found, stress-free", "what_changes": "the share", "about": "These values are gathered from the members' own records, and the series may have further members that aren't given here. A pair of members is compared in the methods that have both. The methods disagree on it if two put it in opposite orders, each by more than any stated margin, and it's otherwise too close to tell if one is within that margin. Signs are counted likewise. A percentage is null where the mean size is within the margin. Agreement between methods doesn't show that they're right.", "quantities": [{"quantity": "1000 over the mean static permittivity", "methods_and_checks": [{"for": ["n = 0"], "about": "DFT in VASP at 0 K, in small ordered cells, from structures that the learned potential PET-MAD proposed. Each functional has its own relaxations. A ferroelectric cell's permittivity is that of one frozen domain. So a dopant or strain that makes it more polar can lower it here, and yet raise it at room temperature, by bringing the Curie point nearer. No such permittivity has a check against measurements. Of the checks against measurements that bear on such cells, r²SCAN+rVV10 passed 1 and missed 2, as the members' records say. Undoped rutile TiO₂ is much too soft here. Its permittivity in r²SCAN+rVV10 is about 270 along a and 440 along c, against a measured 90 and 167 at room temperature, and 115 and 251 at 4 K (Samara and Peercy). So it probably turns polar too readily with strain or dopants. In PBEsol even the stress-free crystal distorts, by its vibration at (½, ½, ¼), which the real one doesn't."}, {"for": ["n = 1 in 16 formula units, Ti₁₄MgWO₃₂", "n = 1 in 8 formula units, Ti₆MgWO₁₆"], "about": "DFT in VASP at 0 K, in small ordered cells, from structures that the learned potential PET-MAD proposed. Each functional has its own relaxations. A ferroelectric cell's permittivity is that of one frozen domain. So a dopant or strain that makes it more polar can lower it here, and yet raise it at room temperature, by bringing the Curie point nearer. No such permittivity has a check against measurements. Of the checks against measurements that bear on such cells, r²SCAN+rVV10 passed 1 and missed 3, as the members' records say. It missed the check of changes with doping and alloying. A doped cell is one arrangement in one shape of cell, either of which can decide the sign of a change. Undoped rutile TiO₂ is much too soft here. Its permittivity in r²SCAN+rVV10 is about 270 along a and 440 along c, against a measured 90 and 167 at room temperature, and 115 and 251 at 4 K (Samara and Peercy). So it probably turns polar too readily with strain or dopants. In PBEsol even the stress-free crystal distorts, by its vibration at (½, ½, ¼), which the real one doesn't."}], "members": [{"member": "n = 0", "note": "Its own record lists a doubt.", "r²SCAN+rVV10": 3.1, "PBEsol": 2.1, "LDA": 4.1}, {"member": "n = 1 in 16 formula units, Ti₁₄MgWO₃₂", "note": "By formal charges, its ions' shifts give a polarisation in µC/cm² of 1 in r²SCAN+rVV10, 3.1 in PBEsol and 0 in the LDA. Its own record lists a doubt.", "r²SCAN+rVV10": 3.5, "PBEsol": 1.7, "LDA": 4.9}, {"member": "n = 1 in 8 formula units, Ti₆MgWO₁₆", "note": "By formal charges, its ions' shifts give a polarisation in µC/cm² of 10.9 in r²SCAN+rVV10, 12.5 in PBEsol and 10 in the LDA. Its own record lists a doubt.", "r²SCAN+rVV10": 11.1, "PBEsol": 10.2}]}, {"quantity": "the permittivity between fields of ±1 MV/cm along the most polarisable axis", "methods_and_checks": [{"for": ["n = 0"], "about": "DFT in VASP at 0 K, in small ordered cells, from structures that the learned potential PET-MAD proposed. Each functional has its own relaxations. Of the checks against measurements that bear on such cells, r²SCAN+rVV10 passed none and missed 1, as the members' records say."}, {"for": ["n = 1 in 16 formula units, Ti₁₄MgWO₃₂", "n = 1 in 8 formula units, Ti₆MgWO₁₆"], "about": "DFT in VASP at 0 K, in small ordered cells, from structures that the learned potential PET-MAD proposed. Each functional has its own relaxations. Of the checks against measurements that bear on such cells, r²SCAN+rVV10 passed none and missed 1, as the members' records say. A doped cell is one arrangement in one shape of cell, either of which can decide the sign of a change."}], "members": [{"member": "n = 0", "note": "Its own record lists a doubt.", "r²SCAN+rVV10": 304.0, "PBEsol": 415.0, "LDA": 272.0}, {"member": "n = 1 in 16 formula units, Ti₁₄MgWO₃₂", "note": "The field switches it in PBEsol. Its own record lists a doubt.", "r²SCAN+rVV10": 220.0, "PBEsol": 293.0, "LDA": 199.0}, {"member": "n = 1 in 8 formula units, Ti₆MgWO₁₆", "note": "The field switches it in every functional. Its own record lists a doubt.", "r²SCAN+rVV10": 150.0, "PBEsol": 146.0, "LDA": 165.0}], "agreement": {"margin": 8.2, "all methods": {"on_each_member's_sign": {"agree": 3, "disagree": 0}, "on_each_pair's_order": {"agree": 3, "disagree": 0}}, "PBEsol against r²SCAN+rVV10": {"on_each_member's_sign": {"agree": 3, "disagree": 0}, "on_each_pair's_order": {"agree": 3, "disagree": 0}, "mean_difference": 60.0, "mean_absolute_difference_as_percent_of_the_mean_size": 27.9, "mean_absolute_difference_in_changes_between_members_as_percent_of_their_mean_size": 74.7}, "LDA against r²SCAN+rVV10": {"on_each_member's_sign": {"agree": 3, "disagree": 0}, "on_each_pair's_order": {"agree": 3, "disagree": 0}, "mean_difference": -12.7, "mean_absolute_difference_as_percent_of_the_mean_size": 10.1, "mean_absolute_difference_in_changes_between_members_as_percent_of_their_mean_size": 30.5}}}, {"quantity": "the gap, in eV", "methods_and_checks": [{"for": ["n = 0"], "about": "DFT in VASP at 0 K, in small ordered cells, from structures that the learned potential PET-MAD proposed. Each functional has its own relaxations, but for the hybrids and any G₀W₀, which are on the r²SCAN+rVV10 structures. Of the checks against measurements that bear on such cells, HSE06 passed 1 and missed none, as the members' records say."}, {"for": ["n = 1 in 16 formula units, Ti₁₄MgWO₃₂", "n = 1 in 8 formula units, Ti₆MgWO₁₆"], "about": "DFT in VASP at 0 K, in small ordered cells, from structures that the learned potential PET-MAD proposed. Each functional has its own relaxations, but for the hybrids and any G₀W₀, which are on the r²SCAN+rVV10 structures. Of the checks against measurements that bear on such cells, HSE06 passed 1 and missed none, as the members' records say. A doped cell is one arrangement in one shape of cell, either of which can decide the sign of a change."}], "members": [{"member": "n = 0", "note": "Its own record lists a doubt.", "r²SCAN+rVV10": 2.21, "PBEsol": 1.87, "LDA": 1.84, "HSE06": 3.4, "dielectric-dependent hybrid": 3.0, "G₀W₀": 3.56}, {"member": "n = 1 in 16 formula units, Ti₁₄MgWO₃₂", "note": "Its own record lists a doubt.", "r²SCAN+rVV10": 2.28, "PBEsol": 1.94, "LDA": 1.91, "HSE06": 3.46, "dielectric-dependent hybrid": 3.13}, {"member": "n = 1 in 8 formula units, Ti₆MgWO₁₆", "note": "Its own record lists a doubt.", "r²SCAN+rVV10": 2.33, "PBEsol": 1.97, "LDA": 1.89, "HSE06": 3.44, "dielectric-dependent hybrid": 3.27}], "agreement": {"margin": 0.02, "all methods": {"on_each_member's_sign": {"agree": 3, "disagree": 0}, "on_each_pair's_order": {"agree": 2, "disagree": 0, "too_close_to_tell": 1}}, "PBEsol against r²SCAN+rVV10": {"on_each_member's_sign": {"agree": 3, "disagree": 0}, "on_each_pair's_order": {"agree": 3, "disagree": 0}, "mean_difference": -0.347, "mean_absolute_difference_as_percent_of_the_mean_size": 15.2, "mean_absolute_difference_in_changes_between_members_as_percent_of_their_mean_size": 16.7}, "LDA against r²SCAN+rVV10": {"on_each_member's_sign": {"agree": 3, "disagree": 0}, "on_each_pair's_order": {"agree": 2, "disagree": 0, "too_close_to_tell": 1}, "mean_difference": -0.393, "mean_absolute_difference_as_percent_of_the_mean_size": 17.3, "mean_absolute_difference_in_changes_between_members_as_percent_of_their_mean_size": 58.3}, "HSE06 against r²SCAN+rVV10": {"on_each_member's_sign": {"agree": 3, "disagree": 0}, "on_each_pair's_order": {"agree": 2, "disagree": 0, "too_close_to_tell": 1}, "mean_difference": 1.16, "mean_absolute_difference_as_percent_of_the_mean_size": 51.0, "mean_absolute_difference_in_changes_between_members_as_percent_of_their_mean_size": 66.7}, "dielectric-dependent hybrid against r²SCAN+rVV10": {"on_each_member's_sign": {"agree": 3, "disagree": 0}, "on_each_pair's_order": {"agree": 3, "disagree": 0}, "mean_difference": 0.86, "mean_absolute_difference_as_percent_of_the_mean_size": 37.8, "mean_absolute_difference_in_changes_between_members_as_percent_of_their_mean_size": 125.0}}}]}